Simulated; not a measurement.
{"subject": "Segregation of S in place of Si to the coherent interface of C54 TiSi2(001) with O-terminated α-quartz SiO2(0001)", "series": ["Guests in place of Si at the coherent interface of C54 TiSi2(001) with O-terminated α-quartz SiO2(0001), in which the guest changes", "S in place of Si at the interfaces of TiSi2 (C54), in which the other material or the faces that meet changes"], "method": "Plane-wave PAW r²SCAN, at a cutoff of 540 eV, with no spin–orbit coupling, zero-point energy or entropy. The periodic cell has 108 sites and one guest for every 0.59 nm² of the interface, 8.2 Å from its images. Its size is fixed, and its second interface, whose atoms are held, is 12.8 Å away across the TiSi2. The learned potential PET-MAD proposed forms at the interface from 64 starts. r²SCAN relaxed 7 of those forms, mostly the likeliest to be lowest. The perfect crystal, in a cell of 96 sites, was searched likewise. Throughout, the perfect crystal included, the guest replaces one Si atom. It may prefer another sort of site, which isn't compared here. A guest beside a vacancy wasn't tried, and a large one may lie lower there. Nor was it tried on the sites of the SiO2 or inside that, where it may lie lower. Relaxations ran to 0.015 eV/Å, looser than the program's default, on 6 k-points with a Gaussian smearing of 0.25 eV. Each energy is a single point on 41 k-points, at a smearing of 0.15 eV, with a search for lower electronic states, extrapolated to no smearing. In those the program solves a few k-points and interpolates to the rest, which isn't its default, and the search's trials take a coarser mesh. The other cells' meshes are about as dense. The other methods are such single points on r²SCAN's lowest structures, scaled to their own volume of TiSi2: PBEsol (510 eV, lengths × 0.996) and RPBE (510 eV, lengths × 1.0114). Neighbours are an element's atoms up to 1.25 times as far as its nearest. A Bader charge is left out where the program warned that the basins are ill-defined. A segregation energy is a form's energy less that of the guest's lowest form in the perfect crystal, so a negative one means that the interface binds it. Whether the guest would dissolve or precipitate isn't tested.", "known_errors": "In our tests on 6 cases at interfaces, twice the area moved the lowest segregation energy by 0.04 eV on average (8% of the mean size, and at most 0.11 eV), and the change in the work of separation by 0.07 eV on average (8% of the mean size, and at most 0.18 eV). Harder searches on other potentials found a form over 0.05 eV lower, in the bulk or at the interface, in none of 20 random cases, and on the faces in 4 of 20. None of those tests had a compound wire or SiO2. ", "lab_check": "Too few measurements could be compared to pass or fail our segregation energies at interfaces. Against the only one, a loosely measured enthalpy at Al's interface with Al₂O₃, r²SCAN bound the guest too weakly, by 57% of the measured size.", "clean_interface": {"method": "r²SCAN", "surface_cells_of_wire_and_partner": [1, 1], "angle_between_their_shortest_lattice_vectors_deg": 0.1, "wire_strain_percent": 0, "partner_principal_strains_percent": [-2.9, -3.4], "wire_thickness_A": 12.8, "partner_thickness_A": 11.4, "wire_atoms_in_a_full_layer": 9, "wire_atoms_added_at_the_interface": -6, "wires_outer_layers": [{"atoms": 3, "spacing_from_the_partners_first_layer_A": 0.36}, {"atoms": 9, "spacing_from_the_partners_first_layer_A": 2.23}], "pairs_across_the_interface": {"Si-O": {"shortest_A": 1.65, "within_2.12_A": {"pairs_per_nm2": 6.8, "mean_A": 1.7}}, "Si-Si": {"shortest_A": 2.88}, "Ti-O": {"shortest_A": 1.94, "within_2.71_A": {"pairs_per_nm2": 11.9, "mean_A": 2.22}}, "Ti-Si": {"shortest_A": 2.91, "within_3.25_A": {"pairs_per_nm2": 3.4, "mean_A": 3.07}}}, "work_of_separation_J_m2": 6.42, "parted_face": "The faces keep the interface's own arrangement or number of atoms, so they aren't both perfect.", "work_of_adhesion_against_a_perfect_face_J_m2": 6.09, "work_of_parting_one_layer_within_the_wire_J_m2": 3.26, "bonds_that_the_partners_bare_face_formed_A": {"O-O": [1.61, 1.61, 1.61]}, "found_by": "learned potentials' searches over translations and the number of the wire's formula units, with the lowest forms relaxed in r²SCAN. The orientation and termination were chosen, and the interface was kept sharp."}, "in_the_perfect_crystal": [{"form": "in place of Si", "r²SCAN": {"site_without_the_guest": {"neighbours": "5 Si at a mean 2.66 Å and 5 Ti at a mean 2.67 Å", "Voronoi_volume_A3": 13.9}, "guest_to_neighbours_A": {"Ti": [2.47, 2.48, 2.66, 2.66, 2.74], "Si": [2.63, 2.64, 2.71, 2.92, 2.92, 3.22, 3.22, 3.24, 3.25]}, "guest_Voronoi_volume_A3": 14.2, "largest_move_of_the_host_A": 0.13, "guest_Bader_charge_e": -1.15}}], "at_the_interface": [{"form": "in place of Si, 1.4 Å from the plane (the roomiest site)", "such_places_per_nm2": 1.7, "r²SCAN": {"site_without_the_guest": {"neighbours": "4 Si at a mean 2.64 Å and 4 Ti at a mean 2.71 Å", "Voronoi_volume_A3": 18.2}, "guest_off_that_site_A": 0.31, "guest_to_neighbours_A": {"Ti": [2.54, 2.6, 2.68, 2.69], "Si": [2.77, 2.78, 2.91, 2.92, 3.23, 3.39], "O": [3.35, 3.59, 3.72, 3.84, 4.11]}, "guest_Voronoi_volume_A3": 19.2, "largest_move_of_the_host_A": 0.18, "guest_Bader_charge_e": -1.08, "segregation_energy_eV": -0.85}}, {"form": "in place of Si, 0.9 Å from the plane", "such_places_per_nm2": 1.7, "r²SCAN": {"site_without_the_guest": {"neighbours": "4 Si at a mean 2.55 Å, 4 Ti at a mean 2.72 Å and 4 O at a mean 3.54 Å", "Voronoi_volume_A3": 15.7}, "guest_off_that_site_A": 1.28, "guest_to_neighbours_A": {"Si": [2.13], "Ti": [2.5, 2.52, 2.53]}, "guest_Voronoi_volume_A3": 18.2, "largest_move_of_the_host_A": 0.46, "guest_Bader_charge_e": -1.34, "segregation_energy_eV": -0.68}}, {"form": "in place of Si, 1.5 Å from the plane", "such_places_per_nm2": 1.7, "r²SCAN": {"site_without_the_guest": {"neighbours": "5 Ti at a mean 2.60 Å, 4 Si at a mean 2.67 Å and 4 O at a mean 3.49 Å", "Voronoi_volume_A3": 14.4}, "guest_to_neighbours_A": {"Ti": [2.3, 2.44, 2.5, 2.67, 2.75], "Si": [2.77, 2.82, 2.83, 3.02, 3.22, 3.36], "O": [2.98, 3.25, 3.47, 3.59]}, "guest_Voronoi_volume_A3": 14.9, "largest_move_of_the_host_A": 0.22, "guest_Bader_charge_e": -1.18, "segregation_energy_eV": -0.68}}, {"form": "in place of Si, 1.4 Å from the plane", "such_places_per_nm2": 1.7, "r²SCAN": {"site_without_the_guest": {"neighbours": "5 Si at a mean 2.64 Å and 5 Ti at a mean 2.64 Å", "Voronoi_volume_A3": 14.1}, "guest_to_neighbours_A": {"Si": [2.45, 2.81, 2.85, 2.94, 3.0], "Ti": [2.45, 2.5, 2.52, 2.58, 2.75], "O": [3.12, 3.19, 3.88]}, "guest_Voronoi_volume_A3": 14.6, "largest_move_of_the_host_A": 0.24, "segregation_energy_eV": -0.39}}, {"form": "in place of Si, 1.3 Å from the plane", "such_places_per_nm2": 1.7, "r²SCAN": {"site_without_the_guest": {"neighbours": "4 Si at a mean 2.55 Å and 4 Ti at a mean 2.76 Å", "Voronoi_volume_A3": 15.9}, "guest_off_that_site_A": 0.45, "guest_to_neighbours_A": {"Si": [2.14], "Ti": [2.65, 2.75, 2.79, 2.94]}, "guest_Voronoi_volume_A3": 17.7, "largest_move_of_the_host_A": 0.29, "guest_Bader_charge_e": -1.32, "segregation_energy_eV": -0.36}}, {"form": "off its site, 0.2 Å from the plane, towards the SiO2, with one Si site (the tightest) left empty 2.7 Å away", "such_places_per_nm2": 1.7, "r²SCAN": {"site_without_the_guest": {"neighbours": "2 O at a mean 1.71 Å", "Voronoi_volume_A3": 11.6}, "guest_off_that_site_A": 2.69, "guest_to_neighbours_A": {"Si": [2.24, 2.25], "Ti": [2.69, 2.7], "O": [2.86, 2.96, 2.96, 3.06, 3.51]}, "guest_Voronoi_volume_A3": 18.5, "largest_move_of_the_host_A": 1.18, "guest_Bader_charge_e": -1.25, "segregation_energy_eV": -0.32}}], "lowest_form": {"segregation_energy_eV": {"r²SCAN": -0.85, "PBEsol": -0.71, "RPBE": -0.87}, "agreement": "The methods agree on the sign. In r²SCAN, PBEsol and RPBE the interface binds the guest. They span 0.16 eV, or 18% of the largest."}, "cohesion": {"method": "The cell is parted between its two materials by 13 Å of vacuum, with a dipole correction, and relaxed. The change in the work of separation is the guest's energy on the faces less that in its lowest form at the interface (Rice and Wang's measure), so a positive one strengthens it and a negative one embrittles it. This is ideal brittle parting, with no plasticity, and it matters only as far as the guest gathers there. r²SCAN relaxed 4 of the potential's forms on the faces. The two materials stay joined at the cell's second interface.", "lab_check": "This sort missed its lab check, of the sign of a guest's effect on adhesion. With the guest in the lowest form that counted on either face, r²SCAN (in some cases r²SCAN+rVV10) had the right sign in 12 of 13 cases where it lowers a measured adhesion, and in 6 of 11 where it raises one (3 of 11 before we found values on oxides' faces unsound, and stopped counting them). With the guest kept on the wire's face those were 9 of 13 and 9 of 11. Most of the measurements are loose, and a bare face can be far more reactive than a real one.", "doubts": ["The bare oxygen-rich face is far more reactive than a real one, and the lowest way of pairing its oxygens wasn't searched for.", "Some of these results are doubtful; see the notes after them."], "with_the_guest_on_the_face_of_the_wire": {"form": "0.5 Å beyond the outermost plane of the face of TiSi2, with one Si site left empty 2.0 Å away", "r²SCAN": {"site_without_the_guest": {"neighbours": "2 Si at a mean 2.34 Å and 3 Ti at a mean 2.96 Å"}, "guest_off_that_site_A": 2.03, "guest_to_neighbours_A": {"Ti": [2.24, 2.36]}, "largest_move_of_the_host_A": 0.7, "guest_Bader_charge_e": -1.01, "change_in_work_function_eV": 0.35, "segregation_energy_eV": -2.47}, "change_in_work_of_separation_eV_per_guest": {"r²SCAN": -1.63, "PBEsol": -1.51, "RPBE": -1.62}, "at_this_coverage": {"r²SCAN": {"J_m2": -0.44, "percent_of_the_clean_work": -6.9}}, "agreement": "The methods agree on the sign. In r²SCAN, PBEsol and RPBE it lowers the work of this parting, which may not be the easiest. They span 0.12 eV, or 7% of the largest."}, "with_the_guest_on_the_face_of_the_other_material": "No value is given. That parting may be the easier one.", "notes_on_the_results": {"doubts": ["In r²SCAN, on the faces, the cell without the guest is magnetic, which may be an artefact.", "The clean TiSi2 parts more easily within itself, so this isn't where the joint would break, and its own atoms may also gain by staying on the other face.", "So its faces are metastable, and the value of a guest that disturbs them is unsure by up to about 1.6 eV."]}}, "structure": {"about": "The lowest form at the interface, relaxed in r²SCAN, in Å, from the guest outwards. The interface is normal to z.", "cell": [[7.115, 4.132, 0.0], [-7.158, 4.132, 0.0], [-1.769, 0.437, 24.259]], "atoms": "S 0.00 0.00 0.00; Ti -1.10 0.71 -2.18; Ti -2.28 -1.23 -0.15; Ti 0.12 2.68 -0.03; Ti 2.33 -1.33 -0.15; Si 0.05 -2.76 -0.18; Si 1.26 -0.68 -2.39; Si -2.44 1.57 -0.17; Si 2.54 1.42 -0.29; Si -1.09 -2.02 -2.27; O 0.39 2.64 2.01; Si 1.30 2.14 -2.28; O -2.29 -1.69 2.18; Si -1.33 -3.04 1.62; O 2.61 -1.65 2.08; O 2.34 0.86 2.92; Ti 2.38 2.42 1.83; O -0.69 -0.52 4.02; Si -2.18 -0.67 3.51; O -2.84 0.72 3.01; Si -3.74 1.04 1.65; Si -3.51 -0.63 -2.27; Ti 1.28 -3.37 -2.28; Si 2.66 -0.62 3.39; Ti 3.67 0.72 -2.32; Si -1.17 -0.65 -4.40; O -0.58 -3.46 3.03; Ti 1.24 0.75 -4.43; Si 3.66 -1.99 -2.29; Si -4.76 -0.04 -0.14; Si 4.76 -0.07 -0.06; Si 0.14 3.42 3.41; Si -1.10 2.13 -4.38; O 1.71 -1.25 4.54; Si 1.28 -2.02 -4.45; Si 0.26 -1.09 5.22; O -0.66 2.66 4.58; Ti -3.53 0.73 -4.41; Si 1.18 3.48 -4.41; Si 3.60 -0.66 -4.43; O -3.08 -1.33 4.68; O 4.15 -0.66 4.01; Si -3.47 -1.98 -4.42; O -0.25 -2.50 5.79; Si -2.12 2.94 5.24; O 2.01 1.65 5.84; Si 6.01 -0.67 -2.23; O 0.24 -0.09 6.48; O -2.67 1.57 5.86; Ti 0.05 -1.32 -6.55; Si 0.00 1.42 -6.56; O -5.45 -0.54 3.99; Si -2.28 0.06 -6.53; Si 2.46 0.05 -6.55; Si -4.57 -1.10 5.27; Si 1.15 1.09 7.10; Ti 5.99 0.73 -4.40; Si 2.41 -2.72 -6.57; Ti 2.41 2.81 -6.54; Si -1.13 -3.05 7.04; O -4.58 -0.04 6.48; Si -3.60 1.08 7.10; O 0.20 2.22 7.72; O -2.10 -1.92 7.66; O 5.09 -0.11 6.43; Si 4.77 1.42 -6.55; Ti 4.82 -1.33 -6.53; O 2.64 -1.88 7.69; O 2.15 0.58 8.25; Si 0.03 0.08 -8.68; O -2.64 0.53 8.27; O -0.16 -3.55 8.23; Si -2.35 1.39 -8.65; Si 0.05 -2.74 -8.65; Si 2.41 1.39 -8.65; Ti -2.34 -1.32 -8.73; Si -2.06 -0.85 8.88; Ti 2.42 -1.32 -8.73; Ti 0.02 2.82 -8.73; Si 2.70 -0.79 8.90; O -0.56 -0.65 9.41; Si 0.30 3.33 8.89; Si 7.22 0.07 -6.54; Si -4.72 0.07 -8.69; Si 4.79 0.08 -8.67; O 4.21 -0.63 9.43; O 1.82 -1.26 10.16; O -0.58 2.90 10.17; O -2.93 -1.33 10.14; Si 0.30 -1.14 10.70; O -5.30 -0.66 9.41; Si -0.94 -2.04 -10.68; Si 1.17 -0.52 -10.87; Si 1.42 2.10 -10.68; Ti -1.13 0.67 -11.09; Si -2.09 3.00 10.70; Si -3.57 -0.52 -10.88; Si 3.83 -2.04 -10.68; Si -4.44 -1.17 10.69; O -0.15 -2.51 11.39; Ti 3.62 0.67 -11.09; Ti 1.27 -3.46 -11.09; O 2.20 1.61 11.39; O -2.55 1.63 11.39; O 0.19 0.00 11.87; Si 5.93 -0.52 -10.87; O -4.54 -0.02 11.87; O 4.96 0.01 11.89"}, "run_times": ["relaxations with the learned potential PET-MAD, which propose the guest's sites, 3 runs (96 to 108 atoms): 54 to 463 s each on 16 vCPUs (AMD EPYC, Intel Xeon).", "r²SCAN relaxation, 21 runs (96 to 108 atoms): 93 to 3,750 s each on 8 vCPUs (AMD EPYC, AMD EPYC 9755, Intel Xeon).", "r²SCAN single point, with a search for lower electronic states, in the DFT code, 8 runs (96 to 108 atoms): 337 to 2,143 s each on 8 vCPUs (AMD EPYC, Intel Xeon).", "PBEsol stresses of the perfect crystal, for its lattice, in the DFT code (6 atoms): 76 s on 16 vCPUs (AMD EPYC).", "PBEsol single point, with a search for lower electronic states, in the DFT code, 4 runs (96 to 108 atoms): 206 to 981 s each on 8 vCPUs (AMD EPYC, Intel Xeon).", "RPBE stresses of the perfect crystal, for its lattice, in the DFT code (6 atoms): 59 s on 16 vCPUs (AMD EPYC).", "RPBE single point, with a search for lower electronic states, in the DFT code, 4 runs (96 to 108 atoms): 172 to 596 s each on 8 vCPUs (AMD EPYC).", "r²SCAN single point, with a search for lower electronic states, in the DFT code, in which at least one calculation stopped for want of memory (108 atoms): 608 s on 8 vCPUs (AMD EPYC).", "r²SCAN single point, with a search for lower electronic states, in the DFT code, 3 runs (108 atoms): 661 to 736 s each on 16 vCPUs (AMD EPYC, Intel Xeon).", "r²SCAN single point, with a search for lower electronic states, in the DFT code (108 atoms): 41 s on one H200.", "PBEsol single point, with a search for lower electronic states, in the DFT code, in which at least one calculation stopped for want of memory: 98 s on 8 vCPUs (Intel Xeon).", "PBEsol single point, with a search for lower electronic states, in the DFT code, 2 runs (108 atoms): 430 to 439 s each on 16 vCPUs (AMD EPYC 9755, Intel Xeon).", "PBEsol single point, with a search for lower electronic states, in the DFT code (108 atoms): 22 s on one H200.", "RPBE single point, with a search for lower electronic states, in the DFT code, in which at least one calculation stopped for want of memory: 141 s on 8 vCPUs (Intel Xeon).", "RPBE single point, with a search for lower electronic states, in the DFT code, 2 runs (108 atoms): 457 to 565 s each on 16 vCPUs (AMD EPYC 9755, Intel Xeon).", "RPBE single point, with a search for lower electronic states, in the DFT code (108 atoms): 28 s on one H200."]}